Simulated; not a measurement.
{"material": "amorphous Si₆₆Mg₃₄ oxide", "family": "silicate glasses and oxynitrides", "design": {"base": "Si", "second": "Mg", "second_percent": 34, "third": null, "third_percent": 0, "fourth": null, "fourth_percent": 0, "nitrogen": 0}, "nominal_atomic_percent": {"Mg": 12.78, "O": 62.41, "Si": 24.81}, "method": "The learned potential PET-MAD-S 1.6 cooled 6 melts of about 101 atoms (starting temperature 3600 to 4200 K) at 79 to 91 K/ps, with its pressure corrected to DFT's, to 45% of their starting temperature, and then to 300 K in a few ps. r²SCAN+rVV10 then relaxed each glass's atoms and volume at 0 K. Springs kept the hot anions from pairing. So fast a quench leaves more disorder than a real glass has, and the composition may really crystallise or unmix. VASP then calculated the cells in r²SCAN+rVV10 at one k-point, without spin. A learned potential proposes how the ions follow a strain or a field, and directions in which it slides are pinned. That can leave one cell's modulus a fifth too high. The moduli are Voigt's averages, an upper bound. Neighbours are counted within 1.32 times the cation's usual distance to its three nearest anions, and their means are over the cations. The mean bond length averages each kind of bond's median. The formation energy is from the elements' crystals and molecules, with no correction. The electrons' responses are plain r²SCAN's. The spectrum is of independent electrons on a finer mesh, with the empty bands raised by HSE06's shift. Tauc's line is fitted where α is 30,000 to 200,000 per cm, and no gap is given where it ends well below the cells' lowest transitions. The index is at 633 nm, from ε∞ in a finite field, with that spectrum's dispersion.", "check_against_measurements": {"summary": "Against measurements on dense films and bulk glasses of oxides and oxynitrides, this method's mean error, and its root-mean-square error in a change, were: density 1% low and 5% (45 cases); Young's modulus 18% low and 21% (29 cases); index 1% high and 3% (34 cases); dielectric constant κ 3% low and 37% (76 cases); Tauc gap 13% low and 23% (31 cases, and 1 with no value). Over amorphous materials of all sorts, they were 1% high and 2% for 50 bond lengths, and 1% high and 13% for 53 coordination numbers. No formation energy or thermal conductivity was compared.", "properties": {"density": {"bar": "met", "least_change_taken_as_resolved": "12%"}, "Young's modulus": {"bar": "missed, with an error in a change of 21% (23% among films), against a bar of 11% and 64% for predicting no change", "least_change_taken_as_resolved": "26%"}, "refractive index": {"bar": "missed, with an error in a change of 4.1% among films, against a bar of 3.5% and 19% for predicting no change", "least_change_taken_as_resolved": "7%"}, "dielectric constant κ": {"bar": "missed, with an error in a change of 37% (45% among films), against a bar of 15% and 90% for predicting no change", "least_change_taken_as_resolved": "45%"}, "Tauc gap": {"bar": "missed, with an error in a change of 23%, against a bar of 9% and 39% for predicting no change", "least_change_taken_as_resolved": "26%"}, "mean bond length": {"bar": "missed, with an error in a change of 2.7% among films, against a bar of 2% and 22% for predicting no change", "least_change_taken_as_resolved": "4%"}, "mean coordination number": {"bar": "missed, with an error in a change of 13% (15% among films), against a bar of 10% and 69% for predicting no change", "least_change_taken_as_resolved": "17%"}}}, "density_g_per_cm3": {"mean": 2.57, "standard_error": 0.018, "cells": 6}, "youngs_modulus_gpa": {"mean": 85.248, "standard_error": 3.313, "cells": 5}, "refractive_index": {"mean": 1.543, "standard_error": 0.005, "cells": 4}, "static_dielectric_constant": {"mean": 5.618, "standard_error": 0.174, "cells": 4}, "tauc_gap_ev": {"mean": 6.272, "standard_error": 0.032, "cells": 4}, "mean_coordination": {"mean": 4.286, "standard_error": 0.021, "cells": 6}, "mean_bond_length_angstrom": {"mean": 1.778, "standard_error": 0.003, "cells": 6}, "formation_energy_ev_per_atom": {"mean": -2.959, "standard_error": 0.004, "cells": 6}, "neighbours": {"Mg": {"O": {"number": 4.792, "median_distance_angstrom": 2.028}}, "O": {"Mg": {"number": 0.979, "median_distance_angstrom": 2.028}, "Si": {"number": 1.602, "median_distance_angstrom": 1.625}}, "Si": {"O": {"number": 4.027, "median_distance_angstrom": 1.625}}}, "spectrum": {"note": "Near and below the gap it includes the defect states that so fast a quench leaves.", "photon_energy_ev": [5.3, 5.8, 6.3, 6.8, 7.3, 7.8, 8.3, 8.8, 9.3], "epsilon_2": [0.0, 0.002, 0.022, 0.077, 0.162, 0.277, 0.45, 0.668, 0.857]}, "notes_on_the_results": {"remarks": ["Cell 5 gave no elastic constants. They came out unstable, which this method's noise can cause.", "HSE06's highest filled and lowest empty levels at Γ, which may be a defect's, lie 5.90, 5.66, 5.59, 5.69 eV apart in the cells. It puts the six levels on each side of the gap 1.15 eV further apart, on average, than r²SCAN does.", "Tauc's line is fitted to the cells' mean r²SCAN spectrum of independent electrons, raised by that much, where α is 30,000 to 200,000 cm⁻¹. α first reaches 10,000 cm⁻¹ at 6.65 eV and 100,000 cm⁻¹ at 8.25 eV.", "The cells' own indices are 1.556, 1.534, 1.539, 1.541, and those cells' mean density is 2.561 g/cm³."]}, "run_times": ["melt and quench on the learned potential PET-MAD-S 1.6 (with VASP's single points, to correct its pressure), 6 runs (99 to 101 atoms): 6,175 to 10,473 s each on 4 vCPUs (AMD EPYC).", "r²SCAN+rVV10 relaxation in VASP, 6 runs (99 to 101 atoms): 248 to 374 s each on 16 vCPUs (AMD EPYC, Intel Xeon).", "r²SCAN response to a field in VASP, 4 runs (101 atoms): 631 to 1,437 s each on 16 vCPUs (AMD EPYC, Intel Xeon).", "r²SCAN response to a field in VASP (again, by damped steps, as the Born charges had missed their sum rule), 2 runs (101 atoms): 1,213 to 1,295 s each on 16 vCPUs (AMD EPYC).", "r²SCAN+rVV10 force constants in VASP, 4 runs (101 atoms): 391 to 646 s each on 16 vCPUs (AMD EPYC, Intel Xeon).", "r²SCAN+rVV10 elastic constants in VASP, 5 runs (99 to 101 atoms): 502 to 1,033 s each on 16 vCPUs (AMD EPYC, Intel Xeon).", "HSE06 levels in VASP, 4 runs (101 atoms): 120 to 162 s each on 16 vCPUs (AMD EPYC).", "r²SCAN optical spectrum in VASP, 4 runs (101 atoms): 296 to 550 s each on 16 vCPUs (AMD EPYC).", "r²SCAN+rVV10 elastic constants in VASP, with no result: 923 s on 16 vCPUs (AMD EPYC)."]}